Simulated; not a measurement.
{"material": "amorphous SiO₂/largely crystalline HfO₂ with an oxide layer of 75% Pm and 25% Mg", "family": "dipole layers between amorphous silica and largely crystalline hafnia", "design": {"dopant": "Pm", "codopant": "Mg", "share": 25}, "added_cations_1e14_per_cm2": {"Mg": 1.81, "Pm": 5.44}, "method": "Learned potentials made this structure. NEP89 quenched the two films, and PET-MAD relaxed them, and then, with every mass set to 25 u, melted the middle of the stack at 5000 K, held it at 3200 K for 4.5 ps, cooled it to 1400 K in 9 ps and then to 100 K, and relaxed it. r²SCAN in our DFT code at 500 eV (PAW, Γ point, dipole correction) then relaxed it for up to 12 steps, towards 0.12 eV/Å. Atoms tagged 0 stayed where the potentials put them, and those tagged 2 moved as one body. The undoped stacks' and crystalline oxides' values were calculated beforehand in our DFT code, with the same PAW files. A threshold shift is the vacuum step of a blank, which is the same stack with a layer of HfO₂, less this stack's. The learned potential is poor for open 4f shells, so it melted La in place of Pm, and only the DFT relaxation tells the two apart. There Pm is trivalent, with its 4f electrons held in the core, so their levels are left out of the gap.", "check_against_measurements": "This method missed its check: for six elements, differences between mean shifts were 0.32 V off, where 0.25 was allowed and predicting no change gives 0.44. That supports a large change's direction, and not its size. The other quantities are unchecked. No measured shift was compared for Pm.", "limits": "There is no silicon channel, gate metal or fixed charge, and the layer was put at the interface by hand. The potentials have no explicit long-range electrostatics. PET-MAD's energies favour large dipoles more than r²SCAN's do, so it probably exaggerates differences between layers. The slab's free faces can set its gap. The melt's height is fixed by an assumed volume for each oxide, which the added thickness mostly repeats.", "note": "This is one small glass. Its step scatters from glass to glass by 0.6 to 1.2 V, depending on the layer, so only the mean of many is a prediction. A state's shares are as our DFT code divides it among the atoms, and another division would give other shares.", "caution": "Some of these results are doubtful; see the notes after them.", "zero_of_the_shifts": "The blank only adds HfO₂ to HfO₂, which should shift nothing, yet its vacuum step lies 0.26 ± 0.05 V from that of the stack with no layer, for an unknown cause. So the zero of these shifts is unsure by about that much, and those from the blank were mostly more negative than the measured ones.", "threshold_shift_of_all_cells_V": {"mean": -0.619, "standard_error": 0.078, "cells": 128, "mean_from_the_stack_with_no_layer": -0.355}, "r2SCAN": {"vacuum_step_hafnia_less_silica_eV": -0.816, "slab_gap_eV": 4.336, "highest_filled_state_shares": {"O": 0.95, "Si": 0.0, "Hf": 0.05, "Mg": 0.0, "Pm": 0.0}, "lowest_empty_state_shares": {"O": 0.57, "Si": 0.05, "Hf": 0.09, "Mg": 0.06, "Pm": 0.23}, "threshold_shift_V": -0.211, "largest_force_left_eV_per_angstrom": 0.071, "dopants": {"Mg": {"effective_coordination_number": 4.27, "oxygen_bond_angstrom": 2.06, "share_of_its_oxygens_on_Si": 0.22, "share_of_its_oxygens_on_Hf": 1.0}, "Pm": {"effective_coordination_number": 5.2, "oxygen_bond_angstrom": 2.351, "share_of_its_oxygens_on_Si": 0.4, "share_of_its_oxygens_on_Hf": 0.6}}, "Si_O_Si_bridges": 42, "oxygens_on_one_Si": 12, "O_O_bonds": 0}, "structure_from_the_learned_potentials": {"cell_angstrom": [10.5, 10.5, 29.0], "elements": "O Si O Si O O O O O O Si O Si O O O O Si O Si O O O Si O O Si O O O O Si Si Si O O Si O Si O O O O O O O Si Si Si O Si O Si Si O Si O O O O Si O Si Si O O O O O O Si O O Hf O O O O O O O Hf O O Hf O O Hf Hf Hf Hf O O O O O Hf O O O O O Hf O Hf Hf Hf O Hf O Hf Hf O O O Hf O Hf Hf O O O O Hf O O O O O O Hf O O Hf O O Hf O O Hf Hf O O O O O O O O O Mg O Pm O O Pm Pm Pm Pm Pm Mg O O", "tags": "1000110001011011010110111001100111110001110011100010011110000100000001001121121222111222111222112121122121211221121121122122122221122211211222111111111111111111111", "positions_angstrom": [[1.508, 3.821, 9.732], [8.499, 0.38, 6.52], [6.005, 5.307, 8.112], [9.253, 5.872, 7.055], [5.745, 1.903, 12.157], [6.744, 3.553, 10.161], [2.183, 1.842, 8.3], [8.112, 10.235, 7.963], [0.698, 2.908, 6.38], [6.06, 9.045, 9.364], [9.8, 2.844, 7.227], [9.304, 5.891, 10.95], [1.037, 2.261, 9.394], [5.594, 0.103, 7.493], [5.769, 4.99, 14.713], [8.305, 2.173, 11.67], [1.512, 9.627, 7.969], [6.233, 8.107, 10.66], [10.091, 1.973, 8.564], [8.77, 7.068, 9.941], [4.25, 4.086, 9.669], [7.318, 10.379, 5.508], [6.82, 0.946, 9.895], [2.886, 4.238, 10.512], [7.152, 6.881, 10.214], [7.854, 5.862, 6.222], [1.434, 7.113, 6.205], [4.536, 1.019, 14.662], [2.685, 8.226, 9.948], [1.994, 0.681, 5.94], [9.397, 4.352, 7.593], [2.299, 1.605, 12.01], [8.892, 2.836, 13.087], [7.094, 4.234, 15.247], [3.348, 0.497, 11.538], [4.814, 7.564, 11.257], [5.011, 2.874, 6.305], [5.503, 6.865, 6.004], [4.252, 7.87, 6.012], [9.244, 8.506, 10.446], [6.743, 9.031, 11.882], [1.049, 1.549, 10.878], [9.069, 6.907, 8.318], [4.816, 9.271, 5.296], [2.15, 1.552, 13.624], [2.884, 5.765, 11.061], [9.764, 5.768, 12.506], [2.5, 8.381, 8.361], [2.096, 2.129, 6.696], [8.59, 2.023, 6.497], [3.213, 7.344, 11.193], [5.71, 4.23, 5.724], [5.738, 3.947, 8.988], [1.179, 7.825, 13.31], [0.727, 6.48, 12.512], [6.82, 2.152, 10.992], [3.467, 3.003, 16.2], [1.685, 7.072, 7.825], [0.053, 6.23, 6.087], [9.991, 10.393, 6.214], [1.025, 9.971, 6.439], [9.796, 4.152, 12.789], [6.66, 10.376, 8.675], [6.28, 5.552, 6.511], [3.852, 8.416, 7.479], [5.303, 1.534, 5.423], [3.381, 3.003, 6.271], [5.571, 2.79, 7.849], [1.128, 8.597, 5.61], [4.892, 2.517, 19.047], [5.718, 0.02, 5.87], [2.946, 6.941, 5.52], [0.285, 9.16, 13.193], [9.993, 6.409, 15.75], [6.522, 9.254, 21.884], [6.621, 0.049, 17.964], [10.382, 8.428, 18.955], [6.519, 4.008, 21.885], [1.68, 9.798, 16.098], [8.272, 3.681, 23.696], [8.271, 8.933, 23.697], [4.769, 5.122, 22.179], [4.716, 7.806, 19.322], [1.502, 0.128, 19.902], [9.897, 6.605, 19.619], [10.02, 9.256, 21.88], [1.278, 1.239, 23.644], [8.27, 10.37, 22.17], [4.986, 9.284, 17.983], [3.246, 1.453, 19.554], [1.58, 3.724, 17.148], [10.023, 1.281, 21.689], [4.772, 1.239, 23.643], [3.018, 4.009, 21.886], [6.735, 8.088, 17.736], [7.821, 9.677, 14.28], [4.772, 10.369, 22.171], [1.866, 2.729, 18.992], [1.268, 3.679, 23.704], [3.314, 0.309, 17.787], [4.813, 0.029, 20.004], [6.521, 6.532, 21.694], [3.02, 7.785, 23.275], [8.133, 7.808, 19.834], [3.02, 2.532, 23.271], [2.786, 1.066, 15.778], [10.021, 2.535, 23.272], [8.233, 0.088, 20.002], [6.512, 1.332, 19.536], [1.266, 8.932, 23.698], [1.27, 5.12, 22.178], [6.411, 6.658, 19.517], [6.789, 3.327, 16.556], [3.023, 1.286, 21.683], [4.763, 5.397, 20.121], [1.289, 9.609, 18.18], [4.766, 3.679, 23.699], [8.402, 9.213, 18.422], [8.183, 4.368, 17.937], [10.024, 4.004, 21.884], [8.263, 1.242, 23.641], [2.455, 7.95, 18.063], [1.277, 6.492, 23.647], [1.269, 10.372, 22.17], [10.067, 3.555, 17.836], [3.025, 6.535, 21.691], [3.019, 9.26, 21.889], [10.02, 6.531, 21.694], [8.272, 6.491, 23.649], [1.274, 7.445, 14.891], [3.107, 6.352, 19.387], [6.519, 1.282, 21.685], [4.772, 8.929, 23.697], [6.521, 7.783, 23.276], [1.232, 5.712, 19.983], [8.303, 5.258, 19.958], [10.021, 7.788, 23.273], [3.127, 5.06, 17.893], [9.522, 6.073, 17.747], [6.518, 2.534, 23.269], [8.272, 5.121, 22.176], [4.771, 6.489, 23.653], [7.843, 2.719, 19.104], [1.09, 1.939, 16.26], [9.052, 6.524, 13.781], [2.701, 8.009, 12.616], [7.613, 3.315, 13.99], [4.607, 8.66, 16.093], [9.103, 8.292, 16.322], [0.874, 5.053, 15.872], [2.725, 8.04, 16.076], [9.63, 1.564, 13.682], [4.886, 10.179, 12.879], [2.939, 3.193, 11.804], [8.234, 5.239, 15.838], [9.929, 10.488, 15.326], [8.914, 10.028, 12.072], [4.47, 3.187, 13.914], [7.0, 7.879, 15.3], [10.077, 1.887, 19.382], [4.89, 3.977, 17.64], [6.368, 5.363, 18.045], [9.927, 0.077, 17.739]]}, "structure_after_r2SCAN": {"cell_angstrom": [10.5, 10.5, 29.0], "elements": "O Si O Si O O O O O O Si O Si O O O O Si O Si O O O Si O O Si O O O O Si Si Si O O Si O Si O O O O O O O Si Si Si O Si O Si Si O Si O O O O Si O Si Si O O O O O O Si O O Hf O O O O O O O Hf O O Hf O O Hf Hf Hf Hf O O O O O Hf O O O O O Hf O Hf Hf Hf O Hf O Hf Hf O O O Hf O Hf Hf O O O O Hf O O O O O O Hf O O Hf O O Hf O O Hf Hf O O O O O O O O O Mg O Pm O O Pm Pm Pm Pm Pm Mg O O", "tags": "1000110001011011010110111001100111110001110011100010011110000100000001001121121222111222111222112121122121211221121121122122122221122211211222111111111111111111111", "positions_angstrom": [[1.523, 3.818, 9.739], [8.499, 0.38, 6.52], [6.005, 5.307, 8.112], [9.253, 5.872, 7.055], [5.914, 1.923, 12.066], [6.817, 3.59, 10.112], [2.183, 1.842, 8.3], [8.112, 10.235, 7.963], [0.698, 2.908, 6.38], [6.142, 9.038, 9.4], [9.8, 2.844, 7.227], [9.452, 5.806, 10.756], [1.043, 2.264, 9.376], [5.594, 0.103, 7.493], [6.053, 4.706, 14.506], [8.518, 2.106, 11.448], [1.512, 9.627, 7.969], [6.353, 8.098, 10.691], [10.091, 1.973, 8.564], [8.853, 7.066, 9.922], [4.266, 4.059, 9.656], [7.318, 10.379, 5.508], [6.838, 0.967, 9.842], [2.913, 4.218, 10.505], [7.259, 6.861, 10.273], [7.854, 5.862, 6.222], [1.434, 7.113, 6.205], [4.954, 0.921, 14.417], [2.728, 8.196, 9.929], [1.994, 0.681, 5.94], [9.397, 4.352, 7.593], [2.518, 1.493, 11.742], [9.24, 2.758, 12.823], [7.425, 4.01, 14.999], [3.588, 0.578, 10.992], [4.921, 7.512, 11.178], [5.011, 2.874, 6.305], [5.503, 6.865, 6.004], [4.252, 7.87, 6.012], [9.331, 8.486, 10.442], [6.824, 9.015, 11.947], [1.128, 1.485, 10.811], [9.069, 6.907, 8.318], [4.816, 9.271, 5.296], [2.622, 1.118, 13.316], [2.984, 5.74, 11.042], [9.944, 5.735, 12.289], [2.5, 8.381, 8.361], [2.096, 2.129, 6.696], [8.59, 2.023, 6.497], [3.332, 7.312, 11.13], [5.71, 4.23, 5.724], [5.738, 3.947, 8.988], [1.334, 7.834, 13.136], [0.858, 6.542, 12.273], [6.977, 2.177, 10.9], [3.818, 2.858, 15.844], [1.685, 7.072, 7.825], [0.053, 6.23, 6.087], [9.991, 10.393, 6.214], [1.025, 9.971, 6.439], [10.092, 4.119, 12.554], [6.66, 10.376, 8.675], [6.28, 5.552, 6.511], [3.852, 8.416, 7.479], [5.303, 1.534, 5.423], [3.381, 3.003, 6.271], [5.571, 2.79, 7.849], [1.128, 8.597, 5.61], [5.326, 2.336, 18.652], [5.718, 0.02, 5.87], [2.946, 6.941, 5.52], [0.474, 9.179, 13.028], [10.296, 6.229, 15.445], [6.976, 9.082, 21.439], [7.052, -0.134, 17.529], [10.84, 8.227, 18.494], [6.974, 3.835, 21.44], [2.091, 9.641, 15.708], [8.727, 3.509, 23.251], [8.726, 8.76, 23.252], [5.224, 4.949, 21.734], [5.162, 7.634, 18.926], [1.921, -0.053, 19.493], [10.344, 6.446, 19.213], [10.475, 9.083, 21.435], [1.733, 1.066, 23.199], [8.725, 10.198, 21.726], [5.409, 9.099, 17.577], [3.678, 1.296, 19.148], [1.931, 3.561, 16.749], [10.478, 1.108, 21.244], [5.227, 1.066, 23.198], [3.473, 3.836, 21.441], [7.132, 7.913, 17.296], [8.336, 9.78, 14.084], [5.227, 10.196, 21.726], [2.256, 2.511, 18.575], [1.724, 3.506, 23.259], [3.74, 0.126, 17.407], [5.258, -0.151, 19.563], [6.976, 6.359, 21.249], [3.475, 7.612, 22.83], [8.582, 7.646, 19.38], [3.475, 2.36, 22.826], [3.233, 0.885, 15.489], [10.476, 2.362, 22.827], [8.693, -0.084, 19.561], [6.963, 1.142, 19.103], [1.721, 8.76, 23.253], [1.725, 4.947, 21.733], [6.855, 6.495, 19.084], [7.202, 3.071, 16.298], [3.478, 1.113, 21.238], [5.196, 5.211, 19.668], [1.73, 9.424, 17.78], [5.221, 3.507, 23.254], [8.832, 9.029, 17.959], [8.612, 4.138, 17.611], [10.479, 3.832, 21.44], [8.718, 1.07, 23.196], [2.954, 7.806, 17.643], [1.732, 6.319, 23.202], [1.724, 10.199, 21.725], [10.479, 3.329, 17.466], [3.48, 6.362, 21.246], [3.474, 9.087, 21.444], [10.475, 6.358, 21.249], [8.727, 6.318, 23.204], [1.496, 7.332, 14.666], [3.55, 6.186, 18.964], [6.974, 1.109, 21.24], [5.227, 8.756, 23.252], [6.976, 7.61, 22.831], [1.678, 5.547, 19.551], [8.74, 5.1, 19.554], [10.476, 7.615, 22.828], [3.513, 4.902, 17.471], [9.953, 5.853, 17.379], [6.974, 2.361, 22.824], [8.727, 4.948, 21.731], [5.226, 6.316, 23.208], [8.335, 2.518, 18.802], [1.485, 1.775, 15.815], [9.179, 6.486, 13.529], [2.88, 8.042, 12.533], [7.96, 3.146, 13.728], [5.032, 8.533, 15.639], [9.469, 8.171, 15.996], [1.193, 4.864, 15.459], [3.144, 7.879, 15.65], [10.058, 1.496, 13.326], [4.913, 10.276, 12.547], [3.01, 3.147, 11.77], [8.604, 5.0, 15.52], [10.435, 10.476, 15.015], [9.074, 10.064, 11.987], [4.704, 3.099, 13.709], [7.444, 7.964, 14.888], [10.506, 1.624, 18.961], [5.298, 3.845, 17.306], [6.812, 5.182, 17.651], [10.385, -0.057, 17.354]]}, "notes_on_the_results": {"known_limit": "Where our DFT code holds a lanthanide's 4f shell in the core, it uses pslibrary's PAW files with an added f projector. That projector was set by agreement with VASP, so a repeat in VASP isn't wholly independent. "}, "run_times": ["melt and quench of 2 cells with the learned potential PET-MAD, 64 runs (163 atoms): 2,687 to 6,973 s each on 4 vCPUs (AMD EPYC, Intel Xeon).", "r²SCAN relaxation in our DFT code, 128 runs (163 atoms): 160 to 1,145 s each on 16 vCPUs (AMD EPYC, Intel Xeon).", "HSE06 single point in our DFT code, 4 runs (163 atoms): 549 to 961 s each on 16 vCPUs (AMD EPYC, Intel Xeon)."]}